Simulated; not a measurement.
{"formula": "HfZr5", "space_group": "P-62m", "property": "relaxed structure and formation energy", "method": {"name": "r²SCAN", "program": "dft", "known_error": "On alloys and other crystals with few anions or none in our tests, it missed measured formation enthalpies by 0.05 eV per atom and volumes by 1.5% on average. Its competing phases and elements may have used any of our builds. Put on one zero, their energies agreed within 0.13 meV per atom in nine of ten, but about one magnetic run in fifty ended in another state."}, "notes": ["A learned potential took the relaxation's first steps, and DFT finished it. No distortion of lower symmetry was looked for, except any that an order of spins or orbitals brings, so the crystal may be unstable against one.", "The values with spin–orbit coupling rest on a further run, with no atom moved. All the others leave it out.", "The hull is built from a list of measured and predicted phases of these elements, in the same method. Most of those were relaxed by a learned potential and then loosely by DFT, which in a few left the potential's cell as it was.", "In our tests the cohesive energies of 22 transition metals missed by 0.4 eV per atom on average, and a compound carries its elements' errors in proportion.", "The states at the Fermi level are averaged over about 0.1 eV.", "A label such as Zr1 counts that element's sites, in the structure's order.", "The formation energy is relative to hcp Hf and ω-Zr (lower in r²SCAN than its usual form)."], "values": {"formation_energy_eV_per_atom": 0.012, "energy_above_hull_meV_per_atom": 27, "cohesive_energy_eV_per_atom": 5.79, "band_gap_eV": 0.0, "states_at_fermi_level_per_eV_per_atom": 0.75, "unenhanced_sommerfeld_coefficient_mJ_per_K2_per_mol_of_atoms": 1.77, "density_g_per_cm3": 7.53, "volume_Å3_per_atom": 23.31, "magnetic_order": "none", "formation_energy_with_spin_orbit_eV_per_atom": 0.011, "band_gap_with_spin_orbit_eV": 0.0, "states_at_fermi_level_with_spin_orbit_per_eV_per_atom": 0.76, "dimensions_of_bonding": 3, "is_polar": false, "nearest_neighbours_Å": {"Hf–Zr": 3.16, "Zr–Zr": 3.18}, "neighbours": {"Hf": "12 Zr (6 at 3.16 and 6 at 3.24 Å) [anticuboctahedron]", "Zr1": "9 Zr (6 at 3.18 and 3 at 3.24 Å) and 3 Hf at 3.24 Å [anticuboctahedron]", "Zr2": "2 Hf at 3.16 Å and 10 Zr (4 at 3.18, 2 at 3.20 and 4 at 3.25 Å) [anticuboctahedron]"}, "lowest_mixture_of_other_formulas": [{"formula": "HfZr2", "space_group": "P6/mmm", "share_of_atoms": 0.5, "formation_energy_eV_per_atom": -0.03, "structure_is_from": "OQMD"}, {"formula": "Zr", "share_of_atoms": 0.5}], "energy_above_that_mixture_meV_per_atom": 27}, "structure": {"cell": {"a": 5.608, "c": 5.136}, "sites": [["Hf", "1a", 0, 0, 0], ["Zr", "2c", "1/3", "2/3", 0], ["Zr", "3g", 0.3298, 0, 0.5]], "relaxed_in": "r²SCAN", "before_relaxation": {"source": "a calculated one from the Open Quantum Materials Database", "space_group": "P-62m", "cell": {"a": 5.57, "c": 5.173}, "sites": [["Hf", "1a", 0, 0, 0], ["Zr", "2c", "1/3", "2/3", 0], ["Zr", "3g", 0.3315, 0, 0.5]]}}, "notes_on_the_results": {"notes": ["Another structure of this formula, one from our own calculations in space group Pmmm, lies 27 meV per atom below the crystal. That structure has a formation energy of −0.015 eV per atom and 22.9 Å³ per atom, and is listed with 6 atoms in its primitive cell. On its own mesh of k-points, that structure's gap is zero in r²SCAN.", "No lower state came from starting with parallel spins."]}, "run_times": {"relaxation_and_ground_state": ["The learned potential PET-MAD, first guess at the structure, which DFT may not use (6 atoms): 15 s on 4 vCPUs (AMD EPYC).", "r²SCAN single point, 5 runs (6 atoms): from 7 s (7×7×7 k-mesh, light settings) to 13 s (7×7×7 k-mesh, spin-polarised, light settings) on 4 vCPUs (AMD EPYC), summing to 55 s.", "r²SCAN relaxation (6 atoms, 7×7×7 k-mesh, 4 steps): 11 s on 4 vCPUs (AMD EPYC).", "r²SCAN single point with band energies (6 atoms, 392 k-points, bands at 147 k-points): 18 s on 4 vCPUs (AMD EPYC).", "r²SCAN single point with density of states (6 atoms, 150 k-points, 1,200-point k-mesh for the density of states): 13 s on 4 vCPUs (AMD EPYC).", "r²SCAN+SOC single point with density of states (6 atoms, 150 k-points, 1,200-point k-mesh for the density of states): 13 s on 16 vCPUs (AMD EPYC).", "Together these used 11 vCPU-minutes."]}}